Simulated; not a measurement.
{"formula": "Nb2Ru5AlSi2", "space_group": "P4/mbm", "property": "Mössbauer parameters", "of": {"nucleus": "99Ru"}, "method": {"name": "r²SCAN", "program": "dft", "known_error": "In our tests its isomer shifts missed 11 measured ones by 0.06 mm/s on average, of a range of 1.9."}, "notes": ["The parameters are for atoms at rest. Velocities are for the γ ray of 89.4 keV. The coupling is eQVzz, for the excited level's tabulated quadrupole moment Q of +231 mb (Stone, IAEA, INDC(NDS)-0833, 2021). A site's number counts its element's sites in the structure's order.", "The isomer shift is against Ru metal, from the density at the nucleus by a straight line that is fitted to the measured shifts of 11 sites. Four of those are complex ions, which we calculated in salts of our own choice. We haven't compared this nucleus's calculated couplings with measured ones."], "values": {"sites": {"Ru1": {"isomer_shift_mm_per_s": -0.2, "quadrupole_coupling_mm_per_s": 0.74, "Vzz_1e21_V_per_m2": 9.5, "asymmetry": 0.65, "Vzz_axis": "along c"}, "Ru2": {"isomer_shift_mm_per_s": -0.32, "quadrupole_coupling_mm_per_s": -0.36, "Vzz_1e21_V_per_m2": -4.61, "asymmetry": 0.14, "Vzz_axis": "at right angles to c"}}, "mean_isomer_shift_mm_per_s": -0.3}, "structure": {"cell": {"a": 9.635, "c": 3.078}, "sites": [["Nb", "4g", 0.1744, 0.6744, 0], ["Ru", "2c", 0, 0.5, 0.5], ["Ru", "8j", 0.0642, 0.2054, 0.5], ["Al", "2a", 0, 0, 0], ["Si", "4g", 0.3708, 0.8708, 0]], "relaxed_in": "r²SCAN", "starting_structure": "a calculated one from the Alexandria database"}, "ground_state": {"method": "r²SCAN", "program": "dft", "energy_above_hull_meV_per_atom": 83, "magnetic_order": "none"}, "notes_on_the_results": {"notes": ["By Löwdin's projections, Ru1's d orbitals hold 7.49 electrons, and dxy + dx²−y² − (dxz + dyz)/2 − dz² is +0.09, with z along the axis of Vzz; Ru2's d orbitals hold 7.48 electrons, and dxy + dx²−y² − (dxz + dyz)/2 − dz² is −0.06, with z along the axis of Vzz. These counts move charge from anions to cations, so they compare only between sites with like neighbours, and to about 0.03 electron. A positive imbalance makes Vzz more positive, but uneven p orbitals, which aren't counted, often outweigh it."]}, "run_times": {"this_property": ["r²SCAN single point with electric field gradients, 2 runs (20 atoms): 21 s (650 k-points) and 23 s (324 k-points) on 16 vCPUs (Intel Xeon).", "r²SCAN single point (20 atoms, 324 k-points): 24 s on 16 vCPUs (Intel Xeon).", "Together these used 18 vCPU-minutes."]}}